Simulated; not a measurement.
{"formula": "Ca2MgNi4Sb3", "space_group": "P-4m2", "property": "orbital make-up of the electronic states", "method": {"name": "r²SCAN, with Löwdin's projections of the states", "program": "our DFT code", "known_error": "In our tests on 61 crystals, our DFT code and VASP agreed within 0.05 eV on a centre and 1 point on a share nine times in ten, but another choice of orbitals often changes a share by 10 to 60% of itself, and typically moves a centre by 0.1 eV, or by 0.3 for an early metal's d and 0.7 for a metal's p."}, "notes": ["Our DFT code projects the states on free atoms' orbitals, made orthogonal by Löwdin's method, and our own script averages over energy, so counts and shares are approximate.", "A shell's centre is the mean energy of the middle 80% of its filled states, over all its element's atoms, and its marks are the means around their 10% and 90% points. Its count includes its share of the bonds, so a formally empty shell has one too.", "Energies are from the Fermi level, and states are counted down to −12 eV, or −17 for Sb 5s and Sb 5p. A shell may have gaps between its marks, so its centre is a mean and needn't be a level. Weight in a distant band can pull a mark far out, and the centre too.", "Densities of states are of both spins, and are converged to about 5%, except beside narrow peaks and in dips. Those at the Fermi level are averaged over about 0.1 eV, so beside a steep edge they take in its tail.", "The rest of the states lies in shells that aren't named, such as most elements' outer s, or in no orbital, as between the atoms. Most metals' empty p shells aren't projected on, so their neighbours' counts and shares take in part of that weight.", "The empty d shell of Ca is projected on for the shares, and not for the counts.", "The d shell of Ca is wide enough to take in part of the neighbours' states, so its weight at the Fermi level can be too high.", "These states are calculated without spin–orbit coupling, which would split Sb 5p."], "structure": {"cell": {"a": 4.295, "c": 10.356}, "sites": [["Ca", "2g", 0, 0.5, 0.26], ["Mg", "1a", 0, 0, 0], ["Ni", "1c", 0.5, 0.5, 0.5], ["Ni", "1d", 0, 0, 0.5], ["Ni", "2g", 0, 0.5, 0.8669], ["Sb", "1b", 0.5, 0.5, 0], ["Sb", "2g", 0, 0.5, 0.6298]], "relaxed_in": "r²SCAN", "starting_structure": "a calculated one from the Alexandria database"}, "values": {"filled_shells": {"Ni 3d": {"electrons_per_atom": 9.1, "centre_eV": -1.75, "lower_mark_eV": -3.1, "upper_mark_eV": -0.8}, "Sb 5s": {"electrons_per_atom": 1.7, "centre_eV": -10.19, "lower_mark_eV": -11.0, "upper_mark_eV": -6.5}, "Sb 5p": {"electrons_per_atom": 4.2, "centre_eV": -3.68, "lower_mark_eV": -5.4, "upper_mark_eV": -1.0}}, "states_at_the_fermi_level_per_eV_per_atom": 0.51, "mean_states_per_eV_per_atom_in_ranges_from_the_fermi_level": {"−1.5 to 0 eV": 0.96, "−0.3 to 0 eV": 0.52, "0 to 0.3 eV": 0.52, "0 to 1.5 eV": 0.37}, "shares_at_the_fermi_level_percent": {"Ni 3d": 47, "Sb 5p": 23, "Ca 3d": 14, "Sb 5s": 2, "the rest": 15}, "states_at_the_fermi_level_per_eV_per_atom_of_its_element": {"Ca 3d": 0.35, "Ni 3d": 0.59, "Sb 5s": 0.029, "Sb 5p": 0.4}}, "ground_state": {"method": "r²SCAN", "program": "our DFT code", "energy_above_hull_meV_per_atom": 52, "magnetic_order": "none"}, "notes_on_the_results": {"notes": ["Within 1.5 eV of the Fermi level the density of states, per eV and atom and averaged over about 0.1 eV, is highest (3.46) at the lower end of that range. Within 1.5 eV of the Fermi level it is lowest (0.22) at the upper end of that range."]}, "run_times": {"this_property": ["Our DFT code, r²SCAN single point with density of states, 2 runs (10 atoms, 256 k-points, 1,575-point k-mesh for the density of states): 32 to 36 s each on 16 vCPUs (AMD EPYC).", "Of these, the runs added for the analysis of the shells (methods run: r²SCAN) used 8.5 vCPU-minutes.", "Of these, the runs added for the analysis of the Fermi level (methods run: r²SCAN) used 9.6 vCPU-minutes.", "A calculation may also rest on runs that weren't added for it."]}}